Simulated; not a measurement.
{"formula": "Co3Sn2S2", "space_group": "R-3m", "property": "sound speeds, the Debye temperature, and rough estimates of the thermal conductivity", "method": {"name": "Christoffel's equation for sound, starting from the crystal as relaxed in OFR2", "program": "VASP 6.6.1", "run_in": "OFR2", "by_quantity": ["Debye temperature, longitudinal speed of sound, transverse speed of sound: OFR2, from the elastic constants"], "in_general": "The elastic constants, from strained cells in the ground state's own method, give the speeds and the Debye temperature. Cahill's model gives the conductivity of a glass, and Slack's formula a rough one for the crystal, with no scattering calculated and the anharmonicity guessed from Poisson's ratio. In our test on 51 measured crystals, with r²SCAN's elastic constants, Slack's was typically off by a factor of 2.6, either way. The ground state's own program gives the stresses. Our own scripts fit the elastic constants to them, and apply the published formulas.", "caveats": ["The ground state's runs didn't search the filling of the open d or f shell, so a state of lower energy, perhaps with a gap, may have been missed."]}, "structure": {"cell": {"a": 5.326, "c": 12.973}, "sites": [["Co", "9d", 0.5, 0, 0.5], ["Sn", "3a", 0, 0, 0], ["Sn", "3b", 0, 0, 0.5], ["S", "6c", 0, 0, 0.2817]], "relaxed_in": "OFR2", "starting_structure": "a measured one from the Crystallography Open Database"}, "values": {"longitudinal_sound_speed_of_a_polycrystal_in_km/s": 5.24, "shear_sound_speed_of_a_polycrystal_in_km/s": 2.92, "Debye_mean_of_the_sound_speeds_in_km/s": 3.24, "highest_sound_speed_in_any_direction_in_km/s": 5.62, "lowest_sound_speed_in_any_direction_in_km/s": 2.58, "acoustic_impedance_of_a_polycrystal_in_MRayl": 39.2, "Debye_temperature_from_the_elastic_constants_in_K": 390, "least_lattice_thermal_conductivity_at_300_K_by_Cahill's_model_in_W/(m_K)": 0.9, "lattice_thermal_conductivity_at_300_K_by_Slack's_formula_in_W/(m_K)": null}, "notes_on_the_results": {"notes": ["Sound, from the elastic constants by VASP's OFR2: in a polycrystal 5.24 km/s lengthwise and 2.92 in shear, from a bulk modulus of 120 GPa, a shear modulus of 63.8 GPa and a density of 7.48 g/cm³. Its acoustic impedance is 39.2 MRayl.", "The three waves' speeds in km/s are 5.06, 3.17 and 2.58 along a; 5.62, 3.10 and 3.10 along c. Over all directions they range from 2.58 to 5.62.", "Debye temperature: 390 K, from a mean speed of 3.24 km/s, which is over the single crystal's directions and weights the slowest waves most.", "Cahill's model gives 0.90 W/(m K) at 300 K for the conductivity that its lattice would have as a glass, which is roughly the least that it could have.", "In OFR2 it is a metal, whose electrons carry and scatter heat, so Slack's estimate is left out."]}, "run_times": {"this_calculation": ["The learned potential PET-OMat, finite-difference Hessian to precondition DFT's relaxation, 5 runs (7 atoms): 9 s each on 4 vCPUs (AMD EPYC), summing to 45 s.", "VASP, OFR2 relaxation in a fixed cell for the elastic constants, 5 runs (7 atoms, 13×13×13 k-mesh, spin-polarised): from 71 min (2 steps) to 5.8 h (3 steps) on 32 vCPUs, summing to 19 h.", "Together these used 605 vCPU-hours."]}}